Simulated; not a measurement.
{"formula": "BiCdS2Br", "space_group": "C2/m", "property": "point defect", "of": {"defect": "Fe on Cd's site", "site": ["Cd", "2a", 0, 0, 0]}, "method": {"name": "r²SCAN supercell at one k-point, searched from several starting structures in PBEsol, corrected for its size, and set against HSE06's band edges", "program": "VASP 6.6.1, with our DFT code for the band edges and the permittivity, and pydefect 0.10.1 for the correction", "known_error": "Twenty-nine levels of Ti to Cu, nearly all in tetrahedral semiconductors, were 0.2 eV from measured ones on average, but both in gaps of over 3.5 eV were 0.8 too high; formation energies were 0.5 eV off for Schottky and Frenkel pairs, nearly all in halides, and a like calculation of neutral oxygen vacancies was 0.8 eV off."}, "notes": ["Where Fe has a partly filled d or f shell, its levels are less sure, since r²SCAN misplaces such a shell.", "The remaining notes are on the crystal's structure and ground state.", "Without spin–orbit coupling, the gap in r²SCAN of a compound of Pb, Bi or Po can be far wider than the real one, as it is in PbTe and Bi₂Te₃.", "With spin–orbit coupling a gap in r²SCAN is usually too narrow, so it needn't be nearer the real one than the gap without."], "structure": {"cell": {"a": 13.073, "b": 4.03, "c": 9.656, "beta": 91.58}, "sites": [["Bi", "4i", 0.283, 0, 0.1941], ["Cd", "2a", 0, 0, 0], ["Cd", "2c", 0, 0, 0.5], ["S", "4i", 0.0812, 0, 0.7564], ["S", "4i", 0.3563, 0, 0.9464], ["Br", "4i", 0.3625, 0, 0.57]], "relaxed_in": "r²SCAN", "starting_structure": "a measured one from the Crystallography Open Database"}, "values": {"host_band_gap_eV": 2.58, "stable_charges": [4, 1, 0, -1], "transition_levels": [{"charges": "+4/+1", "above_valence_band_eV": 0.46, "below_conduction_band_eV": 2.12}, {"charges": "+1/0", "above_valence_band_eV": 1.16, "below_conduction_band_eV": 1.42}, {"charges": "0/-1", "above_valence_band_eV": 2.47, "below_conduction_band_eV": 0.11}], "formation_energy_with_fermi_level_at_valence_band_top_eV": {"+4": -2.15, "+3": -1.49, "+2": -1.1, "+1": -0.79, "0": 0.38, "-1": 2.84, "-2": 5.67}, "formation_energy_with_fermi_level_in_mid_gap_eV": 0.38, "growth_for_these_energies": {"favours_the_defect": "most", "chemical_potentials_from_elements_at_0_K_eV": {"Fe": -0.34, "Cd": -0.89}, "in_equilibrium_with": ["solid BiSBr from the Materials Project", "solid FeS from the Materials Project"]}, "unpaired_electrons": {"+4": 4, "+1": 5, "0": 4, "-1": 3}, "capture_of_a_carrier": {"charge_before": 1, "captures": "electron", "zero_phonon_line_eV": 1.42, "relaxation_energy_eV": 0.38, "mean_phonon_energy_meV": 22, "huang_rhys_factor": 17.0, "classical_barrier_to_nonradiative_capture_eV": 0.72, "emission_peak_if_radiative_eV": 1.04, "emission_width_at_300_K_eV": 0.34}}, "ground_state": {"method": "r²SCAN", "program": "our DFT code", "energy_above_hull_meV_per_atom": 0, "magnetic_order": "none"}, "notes_on_the_results": {"notes": ["Charges from +4 to −2 were calculated, in a supercell of 50 atoms whose images lie 9.7 Å apart. There, at one mean-value k-point, away from Γ, VASP relaxed 43 defect structures with PBEsol, and then, with r²SCAN, the best at each charge that the defect held. A relaxation stops, often at its first step in the second functional, once it is predicted to gain under 4 meV more in the first or 8 meV in the second, and that gain is counted. One that runs out of steps may have up to 50 meV left. The size correction (after Kumagai and Oba) uses a static permittivity of 15 to 53 by axis. Of two sites it is on the one that is lowest at a charge of 0, by 0.35 eV in PBEsol. Its other charges were started only there, and on another site its levels may differ.", "Aligned by the mean electrostatic potential, HSE06's valence-band top lies 0.36 eV below r²SCAN's, and its conduction-band bottom 0.09 eV above r²SCAN's, whose gap is 2.13 eV with the supercell's settings. These values leave out spin–orbit coupling, which narrows the ground state's gap by 0.43 eV. Unless it is said below, a deep level stays put while those edges move, so its depth changes by that edge's shift.", "The level (+4/+1) takes more than one electron at once (negative U), and there the charge +3 lies 0.21 eV higher and +2 lies 0.14 eV higher.", "At a charge of 0, with four unpaired electrons and 92% of the atoms' spin on one Fe, it has 6 S at 2.47 to 2.66 Å, where Cd had 6 S at 2.61 to 2.79 Å. At a charge of −1, with three unpaired electrons and 93% of the atoms' spin on one Fe, it has 4 S at 2.37 to 2.52 Å, where Cd had 6 S at 2.61 to 2.79 Å (of which 2 S are now 3.59 Å away), and lies 0.9 Å off the site. At a charge of +1, with five unpaired electrons and 84% of the atoms' spin on one Fe, it has 6 S at 2.41 to 2.60 Å, where Cd had 6 S at 2.61 to 2.79 Å. At a charge of +4, with four unpaired electrons and 87% of the atoms' spin on one Fe, it has 5 S at 2.19 to 2.37 Å, where Cd had 6 S at 2.61 to 2.79 Å (of which 1 S is now 3.41 Å away), and lies 0.6 Å off the site, and 2 S atoms have moved 0.9 Å towards the defect's site, and two S have formed a bond of 2.05 Å.", "At a charge of +1 the defect can capture an electron from the conduction-band bottom, which frees 1.42 eV. The atoms then move, by 2.9 amu^½ Å in mass-weighted distance, and give 0.38 eV to phonons, so the emission peaks at 1.04 eV. Of that relaxation, 0.17 eV is the correction for the cell's size, mostly for the ions' polarisation beyond it. The motion and its forces are only those within the cell. By the forces that set off that motion, the phonons' mean energy is 22 meV, and so the Huang–Rhys factor is 17. That makes the band 0.22 eV wide at half its height in the cold, and 0.34 eV at 300 K. The two states' parabolas cross 0.72 eV up, which is the classical barrier to capture without light. Any error in HSE06's gap passes into these energies. Stiff modes rule the phonons' mean energy, so the Huang–Rhys factor is a lower bound. This isn't the light of a transition within Fe's own d or f shells, which wasn't calculated. In our tests in GaN, this method's emission peaks were 0.15 to 0.9 eV too low.", "Br₂ is taken as no richer than at 1000 K and 1 bar, and all else is at 0 K. With the Fermi level less than 0.79 eV above the valence-band top its energy is below zero, so it would form until it had pushed the Fermi level back.", "The level (0/−1) lies so near the conduction-band bottom that the charge −1 may not be stable. An electron that might trap itself beside it wasn't sought. Only the nearest neighbours are listed, so longer bonds may be left out. In such a compound of Bi, HSE06's gap may be too wide as well as too narrow, and the levels' depths err with it. The edges' error also passes into the formation energies of charged states, and of those with a shallow or localised carrier."]}, "run_times": {"this_property": ["Our DFT code, r²SCAN single point, 2 runs (10 atoms): 8 s (40 k-points) and 15 s (162 k-points) on 4 vCPUs (AMD EPYC).", "Our DFT code, HSE06 single point with band energies (10 atoms, 48 k-points, bands at 1 k-point): 42 s on 16 vCPUs (AMD EPYC).", "Our DFT code, r²SCAN single point with band energies (10 atoms, 96 k-points, bands at 4 k-points): 19 s on 4 vCPUs (Intel Xeon).", "Our DFT code, r²SCAN DFPT Γ-point phonons, permittivity and Born charges with their ground state (10 atoms, 60 k-points, further k-points of its own for the field's response): 53 s on 16 vCPUs (AMD EPYC).", "pydefect, finite-size charge corrections, 45 runs: 2 to 4 s each on 4 vCPUs, summing to 1.8 min.", "Its runs, timed or not, include those on the perfect crystal, and any on an element, but not those behind its hull of competing phases."]}}